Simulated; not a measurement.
{"subject": "Diffusion of one Au adatom on Si(100)-(2×1), with one H on each dimer atom", "series": ["Adatoms on Si(100)-(2×1), with one H on each dimer atom, in which the adatom changes"], "substrate": "The cell has H₂₄Si₅₆ and one adatom, in 10.87 × 10.87 Å at 90°, and is 25.8 Å high. The slab was cut from the bulk crystal, with 7 atomic layers and an H-capped back. The lowest 2 layers and their H are held. Its lattice constants are r²SCAN+rVV10's. This is the flat monohydride, whereas a wafer that was last cleaned in HF is rougher and richer in H. The clean slab was relaxed in each semilocal method, also from one random shake, which found nothing lower by over 0.02 eV.", "method": {"r²SCAN+rVV10": "Plane-wave PAW in the DFT code, with a cutoff of 510 eV (the middle of a smooth one), 2 × 2 k-points shifted off Γ, Gaussian smearing of 0.01 eV extrapolated to zero, and a dipole correction. Spin is collinear, with a free moment. Each site and saddle is converged to 0.03 eV/Å on DFT's own forces, and each saddle's DFT curvature along its path is negative or nearly zero, unless a doubt says otherwise. Forces had an SCF tolerance of 1e-6 eV an atom, which is looser than the default. Each energy had the default, and the program's search for lower electronic states.", "rev-vdW-DF2": "Converged in the same way in the same cell, with a cutoff of 510 eV. Its points began at r²SCAN+rVV10's, and it had no search of its own for other sites or paths.", "PBEsol": "Converged in the same way in the same cell, with a cutoff of 510 eV. r²SCAN+rVV10's points didn't give its barriers, so it had a search of its own, from those paths.", "HSE06+D3(BJ)": "Single points on r²SCAN+rVV10's structures, at 510 eV, with the search for lower electronic states. D3 has its published weights, under which its coefficients can jump along a path, so the barriers are HSE06's without it. Only each route's highest saddle was repeated.", "search": "The learned potential PET-MAD-S v1.6.0, corrected to this case's 95 r²SCAN+rVV10 points, proposed the structures. From 15 unlike places it found 9 sites and traced 22 paths between sites. Exchange with the surface's atoms isn't covered. Every energy here is DFT's, but which sites a saddle joins, and the stability of each point in other directions, rest on that corrected potential. Two uncorrected potentials also relaxed starts on and between the surface's caps. DFT tried 4 proposals of theirs, which gave no site under the lowest until then. Routes that stop at a minimum beneath the surface weren't sought.", "left_out": "The energies have no zero-point or thermal part, and no spin–orbit coupling. The cell is neutral, and the surface has no defects but those named."}, "known_errors": ["Against 87 measured barriers on flat faces, mostly of metals, r²SCAN+rVV10's median error is 26% (0.08 eV), more often too high than too low, which misses our mark of 20%. Between cases that share an adatom or a substrate and differ by over 0.1 eV, it has the right order in 169 of 186 pairs, with a mean error of 47% of the mean difference. The measurements have errors too, and those of different laboratories sometimes differ severalfold. Only 9 of them aren't on metals (Ge(001), Si(001), TiO2(110), graphene), and there the median error is 31% (0.09 eV), or 26% in PBEsol.", "Against 26 measured adsorption energies of metal atoms, nearly all on metals, r²SCAN+rVV10's median error is 26% (0.53 eV; always guessing the measured median gives 15%), and it binds too strongly in 21. That misses our mark of 10%.", "A harder search from other starts, begun on another potential, was made for 19 random cases of this sort (4 slower ones, on the less symmetric faces above all, had not ended, and may do worse). It changed 1 of 18 barriers by over 0.03 eV (+0.12 eV), and 3 more had a value in only one of the searches. Rearranged structures are only met by chance, and it met one over 0.1 eV below the usual search's lowest in 4 of those cases. In one its lowest site was 0.1 eV (3%) lower.", "Thicker or wider slabs of this sort weren't tried with an adatom."], "meanings": "An adsorption energy is from the clean slab and the free atom, and is negative where the atom binds. A barrier for hopping is the highest saddle on the lowest route that was found from the adatom's lowest site to a copy of it, less that site's energy. A structure counts as rearranged, and not as a site, if an atom of the slab has left its place, or if the adatom lies over 2 Å below where it would touch the slab from above (by covalent radii). Hydrogen isn't counted in that height, and at a site the hydrogens may have turned, and one may have left its atom, by up to 4.2 Å.", "doubts": ["Some of these results are doubtful; see the notes after them."], "energies_eV": {"barrier for hopping, in the easiest direction": {"r²SCAN+rVV10": 0.909, "rev-vdW-DF2": 0.85, "HSE06": 0.848}, "barrier for hopping, in any other direction": {"r²SCAN+rVV10": 1.099, "rev-vdW-DF2": 1.133, "PBEsol": 0.838, "HSE06": 1.216}, "adsorption energy": {"r²SCAN+rVV10": -2.392, "rev-vdW-DF2": -2.145, "PBEsol": -2.321, "HSE06+D3(BJ)": -2.074}, "adsorption energy in a structure with a surface bond to H opened": {"r²SCAN+rVV10": -1.818, "rev-vdW-DF2": -1.544, "PBEsol": -1.937}}, "not_found": ["PBEsol has no barrier for hopping in the easiest direction, as it didn't converge on a saddle at the top of the path."], "agreement_between_methods": ["The barrier for hopping spans 0.061 eV among these 3 methods, or 7% of their mean size.", "The adsorption energy spans 0.318 eV among these 4 methods, or 14% of their mean size.", "The adsorption energy in a structure with a surface bond to H opened spans 0.393 eV among these 3 methods, or 22% of their mean size.", "They agree on the sign of each energy that more than one of them gives."], "rates_per_second": {"about": "At 25, 100, 250 and 400 °C, for crossing one copy of that saddle from the site that its barrier counts from, by transition-state theory with no tunnelling or recrossing. The prefactors haven't been checked against measurements, and an error of 0.1 eV in a barrier changes a rate 49-fold at 25 °C and 5.6-fold at 400 °C.", "hopping, in the easiest direction": {"prefactor": "6.2e12, 7.8e12, 1.1e13, 1.4e13 (assumed to be kT/h, so these rates may be tenfold off or more)", "r²SCAN+rVV10": "2.7e-3, 4.1e0, 1.9e4, 2.2e6", "rev-vdW-DF2": "2.7e-2, 2.6e1, 7.1e4, 6.1e6", "HSE06": "2.9e-2, 2.7e1, 7.4e4, 6.3e6", "fastest_over_slowest": "11, 6.7, 3.9, 2.9"}, "hopping, in any other direction": {"prefactor": "6.2e12, 7.8e12, 1.1e13, 1.4e13 (assumed to be kT/h, so these rates may be tenfold off or more)", "r²SCAN+rVV10": "1.6e-6, 1.1e-2, 2.8e2, 8.3e4", "rev-vdW-DF2": "4.4e-7, 3.9e-3, 1.3e2, 4.6e4", "PBEsol": "4.2e-2, 3.7e1, 9.2e4, 7.5e6", "HSE06": "1.7e-8, 2.9e-4, 2.1e1, 1.1e4", "fastest_over_slowest": "2.5e6, 1.3e5, 4.4e3, 6.8e2"}}, "routes_in_r²SCAN+rVV10": {"barrier for hopping, in the easiest direction": "The route runs along the dimer rows. On the corrected potential the route has 2 moves, of 1.9 and 1.9 Å, and advances by (2.7, 2.7) Å.", "barrier for hopping, in any other direction": "The route runs across the dimer rows. On the corrected potential the route has 7 moves, of 1.0, 2.7, 1.2, 0.5, 1.2, 2.7 and 1.0 Å, and advances by (-5.4, 5.4) Å. At its highest saddle it is mostly the surface's atoms that move."}, "sites_and_saddles_in_r²SCAN+rVV10": {"lowest site": {"nearest_neighbours_A": "2 Si at 2.36", "height_over_the_clean_slab's_outermost_atom_A": -0.05, "most_displaced_atom_of_the_slab": "H, by 1.65 Å, with its neighbours 1 Si at 1.50 Å", "adatom's_Bader_charge_e": -0.84, "adatom's_Hirshfeld_moment_muB": 0.32, "cell's_moment_muB": 1.0, "highest_filled_and_lowest_empty_level_at_the_sampled_k_points_from_the_vacuum_eV": {"r²SCAN+rVV10": [-5.06, -4.25], "HSE06+D3(BJ)": [-5.25, -4.08]}, "atoms_around_the_adatom_A": "Au 0.00 0.00 0.00; Si 1.42 -1.42 -1.23; Si -1.42 1.43 -1.23; H -2.33 2.33 -0.46; H 2.34 -2.33 -0.46; Si -0.04 -2.69 -2.56; Si -2.69 -0.03 -2.56; Si 2.69 0.04 -2.56; Si 0.04 2.69 -2.56"}, "saddle of the hop in the easiest direction": {"energy_over_the_lowest_site_eV": 0.909, "nearest_neighbours_A": "2 Si at 2.45", "height_over_the_clean_slab's_outermost_atom_A": 0.1, "most_displaced_atom_of_the_slab": "H, by 0.57 Å", "adatom's_Bader_charge_e": -0.58, "adatom's_Hirshfeld_moment_muB": 0.43, "cell's_moment_muB": 1.0, "highest_filled_and_lowest_empty_level_at_the_sampled_k_points_from_the_vacuum_eV": {"r²SCAN+rVV10": [-4.73, -4.12], "HSE06+D3(BJ)": [-4.71, -3.88]}, "adatom's_rough_share_of_the_motion_along_the_path": 0.42, "atoms_around_the_adatom_A": "Au 0.00 0.00 0.00; Si -1.99 -0.03 -1.42; Si -0.03 -1.99 -1.42; H 0.45 -2.75 -0.21; H -2.75 0.45 -0.21; H 0.50 3.03 -0.10; H 3.03 0.50 -0.10; Si 2.56 0.85 -1.47; Si 0.85 2.56 -1.47; Si 1.66 -0.96 -2.70; Si -0.96 1.66 -2.70; Si 0.33 0.33 -4.16"}, "saddle of the hop in another direction": {"energy_over_the_lowest_site_eV": 1.099, "nearest_neighbours_A": "1 H at 1.65, 1 Si at 2.49, 1 Si at 2.65, 1 Si at 2.68, 1 Si at 2.85, 1 Si at 2.87", "height_over_the_clean_slab's_outermost_atom_A": -1.41, "most_displaced_atom_of_the_slab": "H, by 1.39 Å, with its neighbours 1 Au at 1.65 Å", "adatom's_Bader_charge_e": -0.33, "adatom's_Hirshfeld_moment_muB": 0.08, "cell's_moment_muB": 1.0, "highest_filled_and_lowest_empty_level_at_the_sampled_k_points_from_the_vacuum_eV": {"r²SCAN+rVV10": [-4.74, -4.02], "HSE06+D3(BJ)": [-4.82, -3.85]}, "adatom's_rough_share_of_the_motion_along_the_path": 0.01, "atoms_around_the_adatom_A": "Au 0.00 0.00 0.00; H 0.11 -1.08 1.24; Si -0.75 2.10 -1.11; Si 0.72 0.59 -2.48; Si 2.20 -0.87 -1.27; Si -2.61 1.16 0.09; Si 1.24 -2.59 0.01; H -2.42 0.86 1.54; Si -3.45 -0.65 -1.18; Si -0.56 -3.52 -1.20; Si -2.01 -2.09 -2.43; H 3.50 0.45 1.38; H 0.57 3.52 1.46; Si 0.20 3.89 0.06; Si 3.92 0.09 0.00; Si -0.66 -0.75 -3.86"}, "other site 1": {"energy_over_the_lowest_site_eV": 0.415, "nearest_neighbours_A": "1 H at 1.88, 1 Si at 2.32, 1 Si at 2.42", "height_over_the_clean_slab's_outermost_atom_A": -0.21, "most_displaced_atom_of_the_slab": "H, by 1.55 Å, with its neighbours 1 Si at 1.50 Å", "adatom's_Bader_charge_e": -0.68, "adatom's_Hirshfeld_moment_muB": 0.12, "cell's_moment_muB": 1.0, "highest_filled_and_lowest_empty_level_at_the_sampled_k_points_from_the_vacuum_eV": {"r²SCAN+rVV10": [-4.86, -3.91]}, "atoms_around_the_adatom_A": "Au 0.00 0.00 0.00; H 1.30 -1.29 0.41; Si -1.47 1.47 -1.04; Si 1.50 -1.50 -1.17; H -2.36 2.36 -0.24; Si 2.64 0.13 -2.40; Si -0.13 -2.64 -2.40; Si -0.05 2.77 -2.39; Si -2.77 0.05 -2.39; Si 3.49 1.95 -1.17; Si -1.95 -3.49 -1.17; H 3.88 1.58 0.23; H -1.58 -3.88 0.23"}, "other site 2": {"energy_over_the_lowest_site_eV": 0.868, "nearest_neighbours_A": "2 Si at 2.65, 2 Si at 2.66, 3 H at 2.84, 1 H at 2.85, 2 Si at 3.18", "height_over_the_clean_slab's_outermost_atom_A": 0.01, "most_displaced_atom_of_the_slab": "H, by 0.26 Å", "adatom's_Bader_charge_e": -0.37, "adatom's_Hirshfeld_moment_muB": 0.36, "cell's_moment_muB": 1.0, "highest_filled_and_lowest_empty_level_at_the_sampled_k_points_from_the_vacuum_eV": {"r²SCAN+rVV10": [-4.77, -4.42]}, "atoms_around_the_adatom_A": "Au 0.00 0.00 0.00; Si -2.23 -0.48 -1.35; Si -0.48 -2.23 -1.35; Si 2.24 0.49 -1.35; Si 0.49 2.24 -1.35; H -2.84 -0.13 -0.02; H -0.13 -2.84 -0.02; H 0.14 2.84 -0.02; H 2.84 0.14 -0.02; Si -1.30 1.31 -2.58; Si 1.31 -1.30 -2.58; Si 0.01 0.00 -4.05"}, "structure with a surface bond to H opened": {"found": "Apart from the search, by a relaxation that began with the atom inside such a bond. Here one Si–H bond has gone from 1.49 to 3.86 Å, with that H 1.62 Å from the adatom. Any other method relaxed this structure.", "nearest_neighbours_A": "1 H at 1.62, 1 Si at 2.37, 1 Si at 2.52", "height_over_the_clean_slab's_outermost_atom_A": -0.37, "most_displaced_atom_of_the_slab": "H, by 2.68 Å, with its neighbours 1 Au at 1.62 Å", "adatom's_Hirshfeld_moment_muB": 0.16, "atoms_around_the_adatom_A": "Au 0.00 0.00 0.00; H -0.90 0.61 1.20; Si 2.10 -0.26 -1.08; Si 0.12 -1.20 -2.21; H -1.17 -2.71 0.38; Si -0.77 -3.04 -1.02; H -1.38 3.13 0.39; Si -1.26 0.24 -3.49; Si -2.67 1.68 -2.22; Si -1.75 3.47 -1.01; Si 2.94 1.54 -2.28; H -4.09 0.36 0.38"}}, "in_the_other_searches": {"PBEsol": {"lowest site": {"nearest_neighbours_A": "3 Si at 2.67, 2 Si at 2.72, 2 H at 3.00, 1 Si at 3.01, 2 Si at 3.13", "size_of_the_adatom's_moment_muB": 0.0}}}, "clean_surface": {"band_edges_on_a_Γ_centred_2x2_mesh_from_the_vacuum_eV": {"r²SCAN+rVV10": [-5.19, -3.77], "HSE06+D3(BJ)": [-5.43, -3.59]}, "the_same_at_the_k_points_of_the_adatom's_runs,_which_can_miss_the_edges": {"r²SCAN+rVV10": [-5.24, -3.56], "HSE06+D3(BJ)": [-5.49, -3.37]}}, "free_atom": {"moment_muB": {"r²SCAN+rVV10": 1.0, "rev-vdW-DF2": 1.0, "PBEsol": 1.0, "HSE06+D3(BJ)": 1.0}}, "notes_on_the_results": {"doubts": ["The search's lowest site opens no bond of the surface's caps. A separate start, with the atom inside one of the surface's bonds to H, ended with one Si–H bond open, 0.57 eV higher in r²SCAN+rVV10. That is only a local minimum, and other such structures, which can be far lower, weren't sought.", "The separate search in PBEsol gave a lower barrier for hopping in any other direction. Its saddle isn't quite r²SCAN+rVV10's, so the difference may be a missed path's, and not the functional's.", "At the saddle of the hop in another direction one Si–H bond has gone from 1.49 to 2.26 Å, with that H 1.65 Å from the adatom. So that barrier is of a move that breaks or stretches such a bond, and only the corrected potential says that it's remade afterwards.", "For the saddle of the hop in another direction, the program warned in HSE06+D3(BJ) that D3's coefficients switch near this geometry, which affects the adsorption energy."]}, "run_times": ["r²SCAN+rVV10 relaxation of a clean slab (80 atoms): 49 s on 16 vCPUs (AMD EPYC).", "search for sites and paths on the learned potential PET-MAD-S v1.6.0 (81 atoms): 1,124 s on 8 vCPUs (AMD EPYC).", "r²SCAN+rVV10 single points that steer the search in the DFT code, 29 runs (81 atoms): 27 to 141 s each on 16 vCPUs (AMD EPYC, AMD EPYC 9755, Intel Xeon, Intel Xeon 6975P-C, Intel Xeon Platinum 8488C).", "search for sites and paths on the learned potential PET-MAD-S v1.6.0, corrected to the DFT points so far (81 atoms): 2,360 s on 8 vCPUs (AMD EPYC).", "search for sites and paths on the learned potential PET-MAD-S v1.6.0, corrected to the DFT points so far, 9 runs (81 atoms): 831 to 2,595 s each on 16 vCPUs (AMD EPYC, Intel Xeon).", "r²SCAN+rVV10 points that settle a minimum, and its search for lower states, in the DFT code, 3 runs (81 atoms): 124 to 318 s each on 16 vCPUs (AMD EPYC, AMD EPYC 9755, Intel Xeon 6975P-C).", "r²SCAN+rVV10 points that settle a saddle, and its search for lower states, in the DFT code, 5 runs (81 atoms): 281 to 1,300 s each on 16 vCPUs (AMD EPYC, AMD EPYC 9755, Intel Xeon, Intel Xeon 6975P-C).", "search for sites between the caps, on the learned potential PET-MAD-S v1.6.0 (81 atoms): 160 s on 16 vCPUs (AMD EPYC).", "search for sites between the caps, on the learned potential PET-OMat-S v1.0.0 (81 atoms): 79 s on 16 vCPUs (AMD EPYC).", "r²SCAN+rVV10 single point of a clean slab, with the search for lower states, in the DFT code (80 atoms): 44 s on 16 vCPUs (AMD EPYC).", "r²SCAN+rVV10 states of a free atom in the DFT code (1 atoms): 33 s on 8 vCPUs (AMD EPYC).", "r²SCAN+rVV10 single point of a clean slab, for its band edges, in the DFT code (80 atoms): 6 s on one H200.", "r²SCAN+rVV10 points that settle a minimum, and its search for lower states, in the DFT code (81 atoms): 67 s on one H100.", "rev-vdW-DF2 relaxation of a clean slab, 2 runs (80 atoms): 25 to 51 s each on 16 vCPUs (AMD EPYC).", "rev-vdW-DF2 points that settle a minimum, and its search for lower states, in the DFT code (81 atoms): 28 s on one H100.", "PBEsol relaxation of a clean slab, 2 runs (80 atoms): 16 to 35 s each on 16 vCPUs (AMD EPYC).", "PBEsol points that settle a minimum, and its search for lower states, in the DFT code (81 atoms): 34 s on one H100.", "rev-vdW-DF2 single point of a clean slab, with the search for lower states, in the DFT code (80 atoms): 38 s on 16 vCPUs (AMD EPYC).", "rev-vdW-DF2 states of a free atom in the DFT code (1 atoms): 26 s on 8 vCPUs (AMD EPYC).", "rev-vdW-DF2 points that settle a minimum, and its search for lower states, in the DFT code (81 atoms): 140 s on 16 vCPUs (Intel Xeon).", "rev-vdW-DF2 points that settle a saddle, and its search for lower states, in the DFT code, 2 runs (81 atoms): 143 to 146 s each on 16 vCPUs (AMD EPYC).", "PBEsol single point of a clean slab, with the search for lower states, in the DFT code (80 atoms): 31 s on 16 vCPUs (AMD EPYC).", "PBEsol states of a free atom in the DFT code (1 atoms): 11 s on 8 vCPUs (AMD EPYC).", "PBEsol points that settle a minimum, and its search for lower states, in the DFT code, 3 runs (81 atoms): 102 to 239 s each on 16 vCPUs (AMD EPYC, Intel Xeon).", "PBEsol points that settle a saddle, and its search for lower states, in the DFT code, 6 runs (81 atoms): 117 to 498 s each on 16 vCPUs (AMD EPYC, Intel Xeon, Intel Xeon 6975P-C).", "PBEsol single points that steer the search in the DFT code, 25 runs (81 atoms): 27 to 134 s each on 16 vCPUs (AMD EPYC, AMD EPYC 9755, Intel Xeon, Intel Xeon 6975P-C).", "HSE06+D3(BJ) single point of a clean slab, with the search for lower states, in the DFT code (80 atoms): 23 s on one H200.", "HSE06+D3(BJ) states of a free atom in the DFT code (1 atoms): 36 s on 8 vCPUs (AMD EPYC).", "HSE06+D3(BJ) single point of a clean slab, for its band edges, in the DFT code (80 atoms): 9 s on one H200.", "HSE06+D3(BJ) single points, with the search for lower states, in the DFT code (81 atoms): 54 s on one H100."]}